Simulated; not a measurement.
{"formula": "AgCdAlTe3", "space_group": "Cm", "property": "self-trapping of a carrier as a small polaron", "of": {"carrier": "hole"}, "method": {"name": "r²SCAN+rVV10 supercell at one k-point, searched from several distortions in PBEsol, with the carrier's self-interaction avoided by taking its energy from an orbital of the distorted, neutral cell and its forces from a run with a twentieth of it", "program": "VASP 6.6.1, with our DFT code for the permittivities", "known_error": "In 34 cases in oxides and halides, of which only three were free holes, it agreed with measurement on whether a carrier traps itself."}, "notes": ["A starting distortion around a single atom was calculated for Te and Ag, and for no other element.", "Only a few of the crystal's bonds and sites were distorted, so a trap elsewhere isn't ruled out.", "The values leave out spin–orbit coupling.", "The remaining notes are on the crystal's structure and ground state.", "r²SCAN+rVV10 puts Cu's and Ag's filled d levels too high, so such a compound's gap is typically 0.6 to 1.1 eV too narrow, and can close."], "values": {"trapping_energy_eV": 0.0}, "structure": {"cell": {"a": 14.828, "b": 4.427, "c": 6.434, "beta": 115.74}, "sites": [["Ag", "2a", 0, 0, 0], ["Cd", "2a", 0.3283, 0, 0.3257], ["Al", "2a", 0.6595, 0, 0.6421], ["Te", "2a", 0.1602, 0, 0.8833], ["Te", "2a", 0.5014, 0, 0.2558], ["Te", "2a", 0.8242, 0, 0.5899]], "relaxed_in": "r²SCAN+rVV10", "starting_structure": "a calculated one, made by putting other elements into a structure from the Materials Project or the Crystallography Open Database and relaxing it with the learned potential PET-OMat"}, "ground_state": {"method": "r²SCAN+rVV10", "program": "our DFT code", "energy_above_hull_meV_per_atom": 20, "magnetic_order": "none"}, "notes_on_the_results": {"notes": ["The supercell has 48 atoms, and its images lie 10.9 Å apart. In that cell, at one mean-value k-point, away from Γ, VASP relaxed six starting distortions with PBEsol, in which none bound the hole, and then the likeliest of them with r²SCAN+rVV10. In r²SCAN+rVV10, at that k-point, the undistorted cell's highest filled orbital is 64% on Te and 34% on Ag, counting only what lies within spheres about the atoms.", "No self-trapped hole was found. From the likeliest starting structure it spread too far to count as localised in both functionals, even when the forces that it exerts on the atoms were artificially increased. So the trapping energy is given as 0. A large polaron, wider than the cell, isn't ruled out."]}, "run_times": {"this_property": ["Our DFT code, r²SCAN single point, 2 runs (6 atoms): 5 s (48 k-points) and 29 s (192 k-points) on 4 vCPUs.", "Our DFT code, r²SCAN single point with band energies (6 atoms, 135 k-points, bands at 164 k-points): 17 s on 16 vCPUs (Intel Xeon).", "Our DFT code, r²SCAN single point with band energies (6 atoms, 135 k-points, bands at 21 k-points): 22 s on 4 vCPUs (Intel Xeon Platinum 8488C).", "Our DFT code, r²SCAN DFPT Γ-point phonons, permittivity and Born charges with their ground state (6 atoms, 135 k-points, further k-points of its own for the field's response): 66 s on 16 vCPUs (AMD EPYC).", "pydefect, finite-size charge corrections, 3 runs: 2 to 3 s each on 4 vCPUs (AMD EPYC), summing to 8 s."]}}